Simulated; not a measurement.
{"formula": "Tl2BeBr4", "space_group": "P2_1/m", "property": "orbital make-up of the electronic states", "method": {"name": "r²SCAN+rVV10, with Löwdin's projections of the states", "program": "our DFT code", "known_error": "In our tests on 61 crystals, our DFT code and VASP agreed within 0.05 eV on a centre and 1 point on a share nine times in ten, but another choice of orbitals often changes a share by 10 to 60% of itself, and typically moves a centre by 0.1 eV, or by 0.3 for an early metal's d and 0.7 for a metal's p."}, "notes": ["Our DFT code projects the states on free atoms' orbitals, made orthogonal by Löwdin's method, and our own script averages over energy, so counts and shares are approximate.", "A shell's centre is the mean energy of the middle 80% of its filled states, over all its element's atoms, and its marks are the means around their 10% and 90% points. Its count includes its share of the bonds, so a formally empty shell has one too.", "Energies are from the valence-band top, and states are counted down to −17 eV. A shell may have gaps between its marks, so its centre is a mean and needn't be a level. Weight in a distant band can pull a mark far out, and the centre too.", "The shares of the highest filled and the lowest empty state are means over any states that are degenerate with them. Those within 0.3 eV can differ, since a flatter band nearby can outweigh that state.", "The rest of the states lies in shells that aren't named, such as most elements' outer s, or in no orbital, as between the atoms.", "These states are calculated without spin–orbit coupling, which would split Br 4p and Tl 6p.", "The remaining notes are on the crystal's structure and ground state.", "Without spin–orbit coupling, the gap in r²SCAN+rVV10 of a halide of Tl or Pb is typically about 10% too narrow.", "With spin–orbit coupling a gap in r²SCAN+rVV10 is usually too narrow, so it needn't be nearer the real one than the gap without."], "structure": {"cell": {"a": 6.607, "b": 7.066, "c": 9.165, "beta": 99.95}, "sites": [["Tl", "2e", 0.1298, 0.25, 0.3926], ["Tl", "2e", 0.6743, 0.25, 0.9737], ["Be", "2e", 0.1592, 0.25, 0.782], ["Br", "2e", 0.1775, 0.25, 0.0259], ["Br", "2e", 0.8449, 0.25, 0.662], ["Br", "4f", 0.3167, 0.0017, 0.7158]], "relaxed_in": "r²SCAN+rVV10", "starting_structure": "a calculated one from the Alexandria database"}, "values": {"filled_shells": {"Tl 6s": {"electrons_per_atom": 1.9, "centre_eV": -3.4, "lower_mark_eV": -4.8, "upper_mark_eV": -0.5}, "Tl 6p": {"electrons_per_atom": 0.7, "centre_eV": null, "lower_mark_eV": null, "upper_mark_eV": -1.0}, "Br 4p": {"electrons_per_atom": 5.3, "centre_eV": -1.76, "lower_mark_eV": -3.9, "upper_mark_eV": -0.6}}, "shares_within_0.3_eV_of_the_valence_band_top_percent": {"Br 4p": 69, "Tl 6s": 28, "Tl 6p": 2, "the rest": 1}, "shares_within_0.3_eV_of_the_conduction_band_bottom_percent": {"Tl 6p": 82, "Br 4p": 5, "the rest": 12}, "shares_of_the_highest_filled_state_percent": {"Br 4p": 66, "Tl 6s": 33, "Tl 6p": 1, "the rest": 1}, "shares_of_the_lowest_empty_state_percent": {"Tl 6p": 83, "Br 4p": 4, "the rest": 13}}, "ground_state": {"method": "r²SCAN+rVV10", "program": "our DFT code", "energy_above_hull_meV_per_atom": 9, "magnetic_order": "none"}, "notes_on_the_results": {"notes": ["Part of Tl 6p lies far down, among the s bands, which pull its lower mark down to −14.2 eV, and can pull its centre too, which comes out at −3.81 eV, so neither is given as a value.", "The remaining notes are on the crystal's structure and ground state.", "The crystal lies 9 meV per atom above another structure of this formula, one built by analogy with a form of Tl₂ZnI₄, in space group P2_1/m too but with its atoms arranged differently."]}, "run_times": {"this_property": ["Our DFT code, r²SCAN+rVV10 single point with density of states (14 atoms, 48 k-points, 432-point k-mesh for the density of states): 42 s on 16 vCPUs (Intel Xeon)."]}}